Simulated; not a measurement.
{"material": "V on H-terminated diamond(110)", "family": "contacts to diamond", "design": {"semiconductor": "diamond", "face": "(110)", "contact": "V", "termination": "H"}, "name": "V on H-terminated diamond(110)", "semiconductor": "diamond", "semiconductor_face": "(110)", "contact": "V", "contact_structure": "bcc", "contact_space_group": "Im-3m", "spin": "none, so any magnetic order is left out", "terminating_element": "H", "segregated_element": null, "method": "Periodic cells of alternating semiconductor and contact, each with two interfaces and its own orientation of the contact, which takes the strain. The learned potential PET-MAD chose each cell's endings and arrangement. Our DFT code then relaxed all but the semiconductor's middle in r²SCAN (PAW, 480 eV). A barrier joins r²SCAN's Fermi level to the bulk's HSE06 band edges through the electrostatic potential in that middle, with spin–orbit coupling in the valence edge. It and the interface energy are means of the cell's two interfaces. The interface energy is against the bulk semiconductor and the strained contact, whose strain energy is the learned potential's, at the chemical potentials given, which are in the middle of any range that is left free, and against the pure element for any added atoms. That with no reservoir has each cell at the potentials that favour it least, of those that the two crystals allow. A relaxation has settled once its forces are under 0.12 eV/Å and the next step promises under 0.03 eV, or once they are under 0.35 eV/Å and two steps have gained under 0.03 eV.", "check_against_measurements": {"summary": "This method failed its comparison with measurements on such contacts. Against published hole barriers of 38 contacts on bare or terminated diamond, it was 0.62 eV off (root mean square), and 0.31 eV too high on average. The difference between two contacts or terminations was 0.66 eV off, which ties with the 0.67 eV of predicting none. Compounds and interface energies are unchecked. That comparison came before terminated faces were made to keep their order, and a rerun of most of those cases was no better. The calculated gap is 5.30 eV, against a measured 5.47 (as quoted by Baumann and Nemanich, Journal of Applied Physics 83, 2072, 1998). So these values are this method's, and aren't known to be a real contact's.", "properties": {}}, "notes": ["every interface is clean and at 0 K; the search lets the outer 3 to 4 Å of each crystal mix, which for a reactive metal can take up most or all of the contact, as that may be only 11 Å thick", "the search is short and can miss the lowest arrangement, and the barriers have no image lowering or band bending", "the k-mesh is shifted to leave out the zone's centre, so states at a band's very edge aren't sampled; a negative barrier means that the Fermi level lies in the band, and its size is rough", "VASP supplied the band edges' small steps from the k-mesh to the true extrema, and the spin–orbit shift", "each face has one terminating atom for each of its outer atoms, and the search favoured arrangements that keep that layer on it under the contact"], "caution": "Some of these results are doubtful; see the notes after them.", "electron_barrier_eV": 4.85, "hole_barrier_eV": 0.45, "hse06_band_gap_eV": 5.3, "interface_energy_J_per_m2": 1.73, "interface_energy_with_no_reservoir_J_per_m2": 1.73, "values_are": "means over the cells", "cells_without_a_result": 0, "barrier_standard_error_eV": 0.08, "barrier_standard_error_is": "from the 0.14 eV by which such a contact's cells usually scatter", "chemical_potentials_against_the_elements_eV": {"C": 0.0, "V": 0.0}, "cells": [{"contact_face": "(110)", "contact_strains_percent": [3.4, 3.4], "area_angstrom2": 26.9, "formula": "C90H12V28", "electron_barrier_eV": 4.9, "hole_barrier_eV": 0.39, "interface_energy_J_per_m2": 1.7, "k_mesh": [6, 4, 1], "largest_force_eV_per_angstrom": 0.241, "relaxation_settled": true, "thickest_mixed_layer_angstrom": 0.0, "contact_atoms": 28, "contact_atoms_over_3.6_angstrom_from_the_semiconductors": 28, "structure_from_the_learned_potential": {"lattice_angstrom": [[2.518, 3.561, 0.0], [-5.035, 3.561, 0.0], [-0.233, -0.333, 37.344]], "species": ["V", "V", "V", "V", "V", "V", "V", "V", "H", "H", "H", "H", "H", "H", "C", "C", "C", "C", "C", "C", "C", "C", "C", "C", "C", "C", "C", "C", "C", "C", "C", "C", "C", "C", "C", "C", "C", "C", "C", "C", "C", "C", "C", "C", "C", "C", "C", "C", "C", "C", "C", "C", "C", "C", "C", "C", "C", "C", "C", "C", "C", "C", "C", "C", "C", "C", "C", "C", "C", "C", "C", "C", "C", "C", "C", "C", "C", "C", "C", "C", "C", "C", "C", "C", "C", "C", "C", "C", "C", "C", "C", "C", "C", "C", "C", "C", "C", "C", "C", "C", "C", "C", "C", "C", "H", "H", "H", "H", "H", "H", "V", "V", "V", "V", "V", "V", "V", "V", "V", "V", "V", "V", "V", "V", "V", "V", "V", "V", "V", "V"], "cartesian_positions_angstrom": [[-2.189, 2.923, -15.185], [0.332, 3.812, -15.185], [-2.187, 5.593, -15.178], [0.334, 1.141, -15.183], [-0.923, 4.695, -13.317], [-0.922, 2.026, -13.32], [-3.444, 3.807, -13.308], [1.593, 2.917, -13.306], [-1.258, 4.76, -10.328], [-3.775, 4.769, -10.33], [-0.003, 3.237, -10.33], [-2.515, 6.809, -10.327], [-2.518, 3.243, -10.323], [-1.262, 1.203, -10.331], [-2.517, 6.212, -9.407], [-1.261, 5.356, -9.408], [1.26, 1.8, -9.408], [-0.002, 2.647, -9.407], [-2.52, 2.648, -9.404], [-1.261, 1.796, -9.408], [2.518, 3.565, -8.178], [-1.258, 4.448, -8.178], [-3.775, 4.447, -8.181], [-0.0, 3.561, -8.179], [-2.517, 3.564, -8.178], [1.257, 4.445, -8.18], [1.257, 1.782, -6.923], [-2.514, 2.673, -6.918], [-1.256, 5.343, -6.92], [-2.518, 6.231, -6.92], [-1.259, 1.775, -6.919], [-0.003, 2.672, -6.917], [-2.518, 3.561, -5.661], [0.003, 0.001, -5.664], [-3.776, 4.455, -5.665], [1.259, 4.451, -5.66], [-1.26, 4.453, -5.664], [-0.002, 3.563, -5.66], [-2.518, 6.233, -4.408], [-2.519, 2.67, -4.405], [-1.258, 1.781, -4.403], [0.001, 2.671, -4.406], [-1.261, 5.34, -4.406], [1.26, 1.78, -4.405], [-2.518, 3.561, -3.147], [-1.259, 4.451, -3.147], [-2.518, 7.121, -3.147], [-3.777, 4.451, -3.147], [0.0, 3.561, -3.147], [-1.259, 0.89, -3.147], [-1.259, 5.341, -1.888], [-2.518, 2.67, -1.888], [-3.777, 5.341, -1.888], [-2.518, 6.231, -1.888], [-1.259, 1.78, -1.888], [0.0, 2.67, -1.888], [-2.518, 3.561, -0.629], [-1.259, 4.451, -0.629], [-2.518, 7.121, -0.629], [-3.777, 4.451, -0.629], [0.0, 3.561, -0.629], [1.259, 4.451, -0.629], [-1.259, 5.341, 0.629], [-2.518, 2.67, 0.629], [-3.777, 5.341, 0.629], [-2.518, 6.231, 0.629], [-1.259, 1.78, 0.629], [0.0, 2.67, 0.629], [-2.518, 3.561, 1.888], [-1.259, 4.451, 1.888], [-2.518, 7.121, 1.888], [-3.777, 4.451, 1.888], [0.0, 3.561, 1.888], [1.259, 4.451, 1.888], [-1.259, 5.341, 3.147], [-2.518, 2.67, 3.147], [-3.777, 5.341, 3.147], [-2.518, 6.231, 3.147], [-1.259, 1.78, 3.147], [0.0, 2.67, 3.147], [-2.52, 3.562, 4.405], [-0.003, 3.564, 4.403], [-0.002, 0.003, 4.404], [1.257, 4.453, 4.407], [-3.778, 4.453, 4.407], [-1.262, 4.453, 4.406], [-2.517, 2.675, 5.664], [0.002, 2.677, 5.662], [-1.257, 1.785, 5.661], [-2.518, 6.236, 5.661], [1.26, 1.783, 5.663], [-1.259, 5.346, 5.661], [-2.513, 3.573, 6.918], [1.261, 4.453, 6.92], [-3.777, 4.45, 6.921], [-1.252, 4.454, 6.921], [2.518, 3.568, 6.921], [0.004, 3.568, 6.923], [-2.514, 2.661, 8.147], [-1.257, 1.807, 8.147], [-1.252, 5.366, 8.15], [0.002, 2.657, 8.153], [1.261, 1.808, 8.145], [-2.513, 6.215, 8.149], [-1.26, 1.216, 9.072], [-2.514, 3.255, 9.067], [0.004, 3.245, 9.076], [-1.254, 4.77, 9.071], [-3.774, 4.777, 9.068], [-2.515, 6.81, 9.071], [1.359, 2.598, 12.039], [-3.68, 3.486, 12.039], [-1.161, 4.373, 12.044], [-1.161, 1.702, 12.052], [-2.419, 5.266, 13.909], [0.1, 0.814, 13.914], [-2.422, 2.596, 13.914], [0.096, 3.485, 13.916], [1.356, 2.594, 16.017], [-1.163, 1.704, 16.018], [-1.163, 4.374, 16.017], [-3.68, 3.484, 16.016], [0.096, 3.482, 18.038], [-2.422, 2.592, 18.038], [-2.421, 5.262, 18.038], [0.097, 0.812, 18.038], [-1.163, 4.371, 20.057], [-3.68, 3.481, 20.057], [1.356, 2.591, 20.058], [-1.162, 1.7, 20.057]]}, "structure_relaxed_in_r2scan": {"lattice_angstrom": [[2.518, 3.561, 0.0], [-5.035, 3.561, 0.0], [-0.226, -0.337, 37.241]], "species": ["V", "V", "V", "V", "V", "V", "V", "V", "H", "H", "H", "H", "H", "H", "C", "C", "C", "C", "C", "C", "C", "C", "C", "C", "C", "C", "C", "C", "C", "C", "C", "C", "C", "C", "C", "C", "C", "C", "C", "C", "C", "C", "C", "C", "C", "C", "C", "C", "C", "C", "C", "C", "C", "C", "C", "C", "C", "C", "C", "C", "C", "C", "C", "C", "C", "C", "C", "C", "C", "C", "C", "C", "C", "C", "C", "C", "C", "C", "C", "C", "C", "C", "C", "C", "C", "C", "C", "C", "C", "C", "C", "C", "C", "C", "C", "C", "C", "C", "C", "C", "C", "C", "C", "C", "H", "H", "H", "H", "H", "H", "V", "V", "V", "V", "V", "V", "V", "V", "V", "V", "V", "V", "V", "V", "V", "V", "V", "V", "V", "V"], "cartesian_positions_angstrom": [[-2.189, 2.926, -15.233], [0.33, 3.816, -15.234], [-2.189, 5.597, -15.231], [0.33, 1.145, -15.232], [-0.931, 4.705, -13.35], [-0.929, 2.034, -13.355], [-3.447, 3.816, -13.35], [1.591, 2.927, -13.346], [-1.255, 4.77, -10.336], [-3.772, 4.773, -10.339], [0.003, 3.238, -10.333], [-2.51, 6.804, -10.339], [-2.516, 3.248, -10.337], [-1.262, 1.209, -10.338], [-2.514, 6.212, -9.416], [-1.255, 5.362, -9.412], [1.263, 1.802, -9.415], [-0.0, 2.648, -9.41], [-2.515, 2.654, -9.416], [-1.259, 1.798, -9.414], [2.523, 3.562, -8.186], [-1.258, 4.448, -8.186], [-3.774, 4.451, -8.186], [0.003, 3.565, -8.185], [-2.518, 3.563, -8.184], [1.264, 4.447, -8.184], [1.262, 1.782, -6.924], [-2.515, 2.672, -6.922], [-1.256, 5.339, -6.925], [-2.514, 6.233, -6.923], [-1.258, 1.778, -6.922], [0.001, 2.671, -6.925], [-2.516, 3.56, -5.664], [0.002, -0.001, -5.665], [-3.774, 4.452, -5.666], [1.26, 4.45, -5.664], [-1.258, 4.452, -5.666], [0.001, 3.559, -5.666], [-2.517, 6.231, -4.406], [-2.517, 2.67, -4.406], [-1.257, 1.78, -4.405], [0.001, 2.671, -4.407], [-1.258, 5.339, -4.406], [1.26, 1.779, -4.405], [-2.518, 3.561, -3.147], [-1.259, 4.451, -3.147], [-2.518, 7.121, -3.147], [-3.777, 4.451, -3.147], [0.0, 3.561, -3.147], [-1.259, 0.89, -3.147], [-1.259, 5.341, -1.888], [-2.518, 2.67, -1.888], [-3.777, 5.341, -1.888], [-2.518, 6.231, -1.888], [-1.259, 1.78, -1.888], [0.0, 2.67, -1.888], [-2.518, 3.561, -0.629], [-1.259, 4.451, -0.629], [-2.518, 7.121, -0.629], [-3.777, 4.451, -0.629], [0.0, 3.561, -0.629], [1.259, 4.451, -0.629], [-1.259, 5.341, 0.629], [-2.518, 2.67, 0.629], [-3.777, 5.341, 0.629], [-2.518, 6.231, 0.629], [-1.259, 1.78, 0.629], [0.0, 2.67, 0.629], [-2.518, 3.561, 1.888], [-1.259, 4.451, 1.888], [-2.518, 7.121, 1.888], [-3.777, 4.451, 1.888], [0.0, 3.561, 1.888], [1.259, 4.451, 1.888], [-1.259, 5.341, 3.147], [-2.518, 2.67, 3.147], [-3.777, 5.341, 3.147], [-2.518, 6.231, 3.147], [-1.259, 1.78, 3.147], [0.0, 2.67, 3.147], [-2.52, 3.562, 4.405], [-0.001, 3.562, 4.406], [-0.002, 0.0, 4.406], [1.258, 4.451, 4.408], [-3.779, 4.452, 4.407], [-1.26, 4.451, 4.407], [-2.52, 2.676, 5.665], [-0.003, 2.675, 5.666], [-1.262, 1.781, 5.663], [-2.519, 6.235, 5.666], [1.256, 1.783, 5.662], [-1.26, 5.343, 5.663], [-2.521, 3.57, 6.924], [1.259, 4.453, 6.926], [-3.779, 4.456, 6.925], [-1.26, 4.453, 6.924], [2.517, 3.569, 6.926], [-0.001, 3.57, 6.924], [-2.515, 2.657, 8.153], [-1.259, 1.802, 8.157], [-1.256, 5.366, 8.152], [-0.002, 2.656, 8.154], [1.257, 1.806, 8.155], [-2.517, 6.214, 8.154], [-1.261, 1.211, 9.081], [-2.514, 3.248, 9.074], [-0.002, 3.245, 9.076], [-1.256, 4.773, 9.074], [-3.778, 4.777, 9.078], [-2.518, 6.806, 9.077], [1.358, 2.598, 12.096], [-3.682, 3.487, 12.098], [-1.166, 4.377, 12.098], [-1.165, 1.702, 12.105], [-2.423, 5.267, 13.976], [0.096, 0.815, 13.978], [-2.424, 2.596, 13.977], [0.095, 3.486, 13.979], [1.354, 2.596, 15.994], [-1.164, 1.706, 15.994], [-1.164, 4.376, 15.994], [-3.682, 3.486, 15.994], [0.098, 3.483, 17.988], [-2.42, 2.593, 17.988], [-2.42, 5.263, 17.987], [0.098, 0.812, 17.987], [-1.157, 4.37, 19.983], [-3.675, 3.479, 19.983], [1.361, 2.589, 19.983], [-1.157, 1.699, 19.984]]}}, {"contact_face": "(110)", "contact_strains_percent": [-2.5, -2.5], "area_angstrom2": 35.9, "formula": "C120H16V36", "electron_barrier_eV": 4.84, "hole_barrier_eV": 0.46, "interface_energy_J_per_m2": 1.76, "rough_electron_barriers_at_the_semiconductors_upper_and_lower_faces_from_the_field_in_its_middle_eV": [4.77, 4.9], "k_mesh": [6, 4, 1], "largest_force_eV_per_angstrom": 0.24, "relaxation_settled": true, "thickest_mixed_layer_angstrom": 0.0, "contact_atoms": 36, "contact_atoms_over_3.6_angstrom_from_the_semiconductors": 36, "structure_from_the_learned_potential": {"lattice_angstrom": [[5.035, 0.0, 0.0], [0.0, 7.121, 0.0], [2.131, 3.028, 36.077]], "species": ["V", "V", "V", "V", "V", "V", "V", "V", "V", "V", "V", "V", "H", "H", "H", "H", "H", "H", "H", "H", "C", "C", "C", "C", "C", "C", "C", "C", "C", "C", "C", "C", "C", "C", "C", "C", "C", "C", "C", "C", "C", "C", "C", "C", "C", "C", "C", "C", "C", "C", "C", "C", "C", "C", "C", "C", "C", "C", "C", "C", "C", "C", "C", "C", "C", "C", "C", "C", "C", "C", "C", "C", "C", "C", "C", "C", "C", "C", "C", "C", "C", "C", "C", "C", "C", "C", "C", "C", "C", "C", "C", "C", "C", "C", "C", "C", "C", "C", "C", "C", "C", "C", "C", "C", "C", "C", "C", "C", "C", "C", "C", "C", "C", "C", "C", "C", "C", "C", "C", "C", "C", "C", "C", "C", "C", "C", "C", "C", "C", "C", "C", "C", "C", "C", "C", "C", "C", "C", "C", "C", "H", "H", "H", "H", "H", "H", "H", "H", "V", "V", "V", "V", "V", "V", "V", "V", "V", "V", "V", "V", "V", "V", "V", "V", "V", "V", "V", "V", "V", "V", "V", "V"], "cartesian_positions_angstrom": [[3.984, 3.416, -14.063], [1.466, 3.416, -14.062], [3.145, 5.789, -14.061], [2.307, 1.041, -14.062], [0.628, 5.789, -14.062], [4.825, 1.041, -14.062], [0.629, 2.23, -11.989], [3.146, 2.23, -11.989], [3.985, 6.974, -11.978], [4.826, 4.606, -11.981], [1.467, 6.973, -11.98], [2.309, 4.606, -11.979], [2.52, 6.549, -9.068], [3.772, 5.024, -9.073], [3.772, 1.468, -9.077], [2.511, 2.99, -9.077], [5.029, 2.99, -9.072], [1.263, 1.466, -9.075], [1.256, 5.022, -9.07], [-0.014, 6.55, -9.072], [3.776, 4.428, -8.151], [2.516, 0.021, -8.144], [1.255, 0.873, -8.152], [2.519, 3.575, -8.149], [-0.001, 3.576, -8.145], [3.775, 0.875, -8.154], [-0.004, 0.021, -8.147], [1.259, 4.425, -8.148], [3.775, 5.34, -6.921], [1.258, 1.778, -6.921], [2.515, 6.224, -6.919], [2.515, 2.665, -6.92], [3.775, 1.78, -6.92], [5.036, 2.662, -6.918], [-0.004, 6.228, -6.924], [1.254, 5.342, -6.92], [3.776, 4.454, -5.657], [2.517, -0.002, -5.663], [2.517, 3.563, -5.666], [1.258, 0.887, -5.661], [3.773, 0.889, -5.661], [-0.003, -0.003, -5.663], [-0.001, 3.564, -5.667], [1.258, 4.455, -5.657], [2.513, 2.671, -4.408], [3.775, 5.343, -4.402], [2.518, 6.23, -4.408], [3.774, 1.781, -4.406], [1.259, 5.345, -4.401], [-0.002, 6.229, -4.403], [5.033, 2.672, -4.41], [1.255, 1.779, -4.406], [0.0, 0.0, -3.147], [3.777, 4.451, -3.147], [0.0, 3.561, -3.147], [3.777, 0.89, -3.147], [2.518, 0.0, -3.147], [1.259, 4.451, -3.147], [2.518, 3.561, -3.147], [1.259, 0.89, -3.147], [1.259, 1.78, -1.888], [0.0, 6.231, -1.888], [1.259, 5.341, -1.888], [0.0, 2.67, -1.888], [3.777, 1.78, -1.888], [2.518, 6.231, -1.888], [3.777, 5.341, -1.888], [2.518, 2.67, -1.888], [2.518, 3.561, -0.629], [1.259, 0.89, -0.629], [2.518, 0.0, -0.629], [1.259, 4.451, -0.629], [0.0, 3.561, -0.629], [3.777, 0.89, -0.629], [0.0, 0.0, -0.629], [3.777, 4.451, -0.629], [3.777, 5.341, 0.629], [2.518, 2.67, 0.629], [3.777, 1.78, 0.629], [2.518, 6.231, 0.629], [1.259, 5.341, 0.629], [0.0, 2.67, 0.629], [1.259, 1.78, 0.629], [0.0, 6.231, 0.629], [0.0, 0.0, 1.888], [3.777, 4.451, 1.888], [0.0, 3.561, 1.888], [3.777, 0.89, 1.888], [2.518, 0.0, 1.888], [1.259, 4.451, 1.888], [2.518, 3.561, 1.888], [1.259, 0.89, 1.888], [1.259, 1.78, 3.147], [0.0, 6.231, 3.147], [1.259, 5.341, 3.147], [0.0, 2.67, 3.147], [3.777, 1.78, 3.147], [2.518, 6.231, 3.147], [3.777, 5.341, 3.147], [2.518, 2.67, 3.147], [0.001, 3.56, 4.406], [1.259, 4.45, 4.406], [5.036, -0.002, 4.408], [2.519, 3.561, 4.408], [2.516, -0.002, 4.406], [3.779, 4.45, 4.404], [1.258, 0.891, 4.407], [3.776, 0.89, 4.409], [1.258, 5.338, 5.665], [1.261, 1.78, 5.665], [2.52, 2.669, 5.664], [3.777, 5.339, 5.663], [0.001, 6.228, 5.665], [2.517, 6.228, 5.662], [5.037, 2.669, 5.663], [3.779, 1.78, 5.667], [3.775, 4.452, 6.922], [3.776, 0.89, 6.923], [1.26, 0.891, 6.923], [1.258, 4.451, 6.923], [2.519, -0.002, 6.918], [-0.0, 0.001, 6.918], [2.517, 3.56, 6.92], [5.034, 3.56, 6.921], [3.775, 1.785, 8.18], [-0.002, 2.666, 8.18], [2.518, 6.229, 8.179], [1.258, 1.784, 8.182], [3.778, 5.348, 8.18], [0.0, 6.231, 8.177], [1.258, 5.347, 8.181], [2.516, 2.666, 8.178], [2.518, 3.577, 9.406], [1.26, 4.43, 9.405], [1.26, 0.868, 9.406], [3.777, 4.43, 9.404], [3.775, 0.871, 9.406], [0.0, 3.579, 9.407], [-0.0, 0.017, 9.409], [2.518, 0.016, 9.41], [2.517, 2.984, 10.328], [1.262, 5.021, 10.328], [1.263, 1.462, 10.327], [3.777, 1.471, 10.324], [3.783, 5.023, 10.326], [-0.005, 2.984, 10.327], [2.515, 6.545, 10.332], [5.032, 6.542, 10.329], [4.443, 4.06, 13.297], [1.926, 4.06, 13.298], [2.765, 1.688, 13.301], [0.247, 1.688, 13.302], [1.082, 6.431, 13.3], [3.6, 6.431, 13.3], [0.244, 5.248, 15.376], [4.44, 0.5, 15.375], [1.922, 0.5, 15.375], [3.601, 2.874, 15.376], [1.083, 2.874, 15.376], [2.762, 5.248, 15.376], [3.599, 6.438, 17.592], [1.081, 6.438, 17.592], [0.242, 1.69, 17.593], [4.438, 4.064, 17.593], [2.76, 1.69, 17.593], [1.921, 4.064, 17.593], [4.438, 0.506, 19.802], [1.92, 0.506, 19.802], [1.081, 2.88, 19.802], [0.242, 5.254, 19.801], [3.599, 2.88, 19.802], [2.76, 5.254, 19.801]]}, "structure_relaxed_in_r2scan": {"lattice_angstrom": [[5.035, 0.0, 0.0], [0.0, 7.121, 0.0], [2.127, 3.022, 36.128]], "species": ["V", "V", "V", "V", "V", "V", "V", "V", "V", "V", "V", "V", "H", "H", "H", "H", "H", "H", "H", "H", "C", "C", "C", "C", "C", "C", "C", "C", "C", "C", "C", "C", "C", "C", "C", "C", "C", "C", "C", "C", "C", "C", "C", "C", "C", "C", "C", "C", "C", "C", "C", "C", "C", "C", "C", "C", "C", "C", "C", "C", "C", "C", "C", "C", "C", "C", "C", "C", "C", "C", "C", "C", "C", "C", "C", "C", "C", "C", "C", "C", "C", "C", "C", "C", "C", "C", "C", "C", "C", "C", "C", "C", "C", "C", "C", "C", "C", "C", "C", "C", "C", "C", "C", "C", "C", "C", "C", "C", "C", "C", "C", "C", "C", "C", "C", "C", "C", "C", "C", "C", "C", "C", "C", "C", "C", "C", "C", "C", "C", "C", "C", "C", "C", "C", "C", "C", "C", "C", "C", "C", "H", "H", "H", "H", "H", "H", "H", "H", "V", "V", "V", "V", "V", "V", "V", "V", "V", "V", "V", "V", "V", "V", "V", "V", "V", "V", "V", "V", "V", "V", "V", "V"], "cartesian_positions_angstrom": [[3.991, 3.417, -14.181], [1.474, 3.417, -14.181], [3.152, 5.791, -14.181], [2.314, 1.043, -14.181], [0.635, 5.791, -14.181], [4.832, 1.043, -14.181], [0.635, 2.23, -12.126], [3.153, 2.23, -12.126], [3.994, 6.976, -12.123], [4.829, 4.605, -12.123], [1.476, 6.976, -12.123], [2.312, 4.605, -12.123], [2.518, 6.555, -9.082], [3.778, 5.012, -9.072], [3.772, 1.455, -9.073], [2.514, 2.998, -9.078], [5.035, 2.996, -9.073], [1.259, 1.451, -9.075], [1.261, 5.015, -9.073], [-0.006, 6.559, -9.081], [3.776, 4.43, -8.145], [2.513, 0.013, -8.154], [1.252, 0.865, -8.151], [2.518, 3.576, -8.15], [0.002, 3.578, -8.147], [3.771, 0.868, -8.15], [-0.007, 0.014, -8.151], [1.262, 4.432, -8.147], [3.775, 5.348, -6.92], [1.255, 1.782, -6.926], [2.515, 6.226, -6.92], [2.514, 2.662, -6.923], [3.773, 1.784, -6.923], [5.032, 2.662, -6.921], [-0.002, 6.228, -6.921], [1.256, 5.347, -6.919], [3.776, 4.451, -5.66], [2.514, -0.001, -5.659], [2.518, 3.558, -5.662], [1.257, 0.892, -5.662], [3.771, 0.89, -5.662], [-0.004, 0.001, -5.658], [-0.003, 3.559, -5.662], [1.257, 4.447, -5.661], [2.515, 2.669, -4.402], [3.774, 5.338, -4.402], [2.514, 6.23, -4.403], [3.774, 1.776, -4.404], [1.256, 5.336, -4.404], [-0.002, 6.23, -4.401], [5.032, 2.67, -4.403], [1.255, 1.777, -4.402], [0.0, 0.0, -3.147], [3.777, 4.451, -3.147], [0.0, 3.561, -3.147], [3.777, 0.89, -3.147], [2.518, 0.0, -3.147], [1.259, 4.451, -3.147], [2.518, 3.561, -3.147], [1.259, 0.89, -3.147], [1.259, 1.78, -1.888], [0.0, 6.231, -1.888], [1.259, 5.341, -1.888], [0.0, 2.67, -1.888], [3.777, 1.78, -1.888], [2.518, 6.231, -1.888], [3.777, 5.341, -1.888], [2.518, 2.67, -1.888], [2.518, 3.561, -0.629], [1.259, 0.89, -0.629], [2.518, 0.0, -0.629], [1.259, 4.451, -0.629], [0.0, 3.561, -0.629], [3.777, 0.89, -0.629], [0.0, 0.0, -0.629], [3.777, 4.451, -0.629], [3.777, 5.341, 0.629], [2.518, 2.67, 0.629], [3.777, 1.78, 0.629], [2.518, 6.231, 0.629], [1.259, 5.341, 0.629], [0.0, 2.67, 0.629], [1.259, 1.78, 0.629], [0.0, 6.231, 0.629], [0.0, 0.0, 1.888], [3.777, 4.451, 1.888], [0.0, 3.561, 1.888], [3.777, 0.89, 1.888], [2.518, 0.0, 1.888], [1.259, 4.451, 1.888], [2.518, 3.561, 1.888], [1.259, 0.89, 1.888], [1.259, 1.78, 3.147], [0.0, 6.231, 3.147], [1.259, 5.341, 3.147], [0.0, 2.67, 3.147], [3.777, 1.78, 3.147], [2.518, 6.231, 3.147], [3.777, 5.341, 3.147], [2.518, 2.67, 3.147], [0.001, 3.56, 4.404], [1.259, 4.452, 4.404], [5.034, -0.004, 4.406], [2.519, 3.562, 4.402], [2.515, -0.001, 4.404], [3.778, 4.452, 4.405], [1.256, 0.891, 4.404], [3.776, 0.89, 4.403], [1.259, 5.341, 5.664], [1.259, 1.778, 5.665], [2.518, 2.67, 5.66], [3.778, 5.34, 5.664], [0.001, 6.233, 5.669], [2.519, 6.232, 5.663], [5.036, 2.671, 5.664], [3.777, 1.78, 5.661], [3.776, 4.449, 6.922], [3.778, 0.888, 6.918], [1.263, 0.89, 6.925], [1.259, 4.451, 6.922], [2.519, -0.002, 6.922], [0.004, 0.001, 6.927], [2.516, 3.559, 6.918], [5.035, 3.56, 6.923], [3.778, 1.782, 8.179], [0.001, 2.662, 8.18], [2.52, 6.225, 8.182], [1.261, 1.784, 8.184], [3.778, 5.345, 8.181], [0.001, 6.226, 8.186], [1.26, 5.347, 8.181], [2.52, 2.663, 8.177], [2.519, 3.577, 9.404], [1.26, 4.433, 9.408], [1.26, 0.872, 9.412], [3.778, 4.429, 9.406], [3.777, 0.87, 9.407], [0.002, 3.579, 9.405], [0.002, 0.019, 9.412], [2.517, 0.019, 9.408], [2.522, 2.991, 10.328], [1.256, 5.021, 10.331], [1.262, 1.458, 10.337], [3.779, 1.454, 10.333], [3.775, 5.012, 10.332], [0.006, 2.995, 10.33], [2.512, 6.556, 10.333], [5.036, 6.554, 10.336], [4.44, 4.062, 13.387], [1.922, 4.062, 13.388], [2.76, 1.692, 13.391], [0.242, 1.692, 13.392], [1.083, 6.434, 13.391], [3.601, 6.434, 13.392], [0.243, 5.25, 15.446], [4.44, 0.502, 15.446], [1.922, 0.502, 15.446], [3.6, 2.877, 15.447], [1.082, 2.877, 15.447], [2.761, 5.25, 15.446], [3.6, 6.438, 17.596], [1.082, 6.438, 17.596], [0.244, 1.689, 17.597], [4.44, 4.064, 17.596], [2.761, 1.689, 17.597], [1.923, 4.063, 17.596], [4.44, 0.503, 19.792], [1.923, 0.503, 19.792], [1.083, 2.878, 19.793], [0.244, 5.251, 19.791], [3.6, 2.878, 19.793], [2.762, 5.251, 19.791]]}}, {"contact_face": "(110)", "contact_strains_percent": [-2.5, -2.5], "area_angstrom2": 53.8, "formula": "C192H24V54", "electron_barrier_eV": 4.81, "hole_barrier_eV": 0.49, "interface_energy_J_per_m2": 1.74, "k_mesh": [4, 4, 1], "largest_force_eV_per_angstrom": 0.237, "relaxation_settled": true, "thickest_mixed_layer_angstrom": 0.0, "contact_atoms": 54, "contact_atoms_over_3.6_angstrom_from_the_semiconductors": 54, "structure_from_the_learned_potential": {"lattice_angstrom": [[2.518, 7.121, 0.0], [-7.553, 0.0, 0.0], [-0.704, -3.32, 37.431]], "species": ["V", "V", "V", "V", "V", "V", "V", "V", "V", "V", "V", "V", "V", "V", "V", "V", "V", "V", "H", "H", "H", "H", "H", "H", "H", "H", "H", "H", "H", "H", "C", "C", "C", "C", "C", "C", "C", "C", "C", "C", "C", "C", "C", "C", "C", "C", "C", "C", "C", "C", "C", "C", "C", "C", "C", "C", "C", "C", "C", "C", "C", "C", "C", "C", "C", "C", "C", "C", "C", "C", "C", "C", "C", "C", "C", "C", "C", "C", "C", "C", "C", "C", "C", "C", "C", "C", "C", "C", "C", "C", "C", "C", "C", "C", "C", "C", "C", "C", "C", "C", "C", "C", "C", "C", "C", "C", "C", "C", "C", "C", "C", "C", "C", "C", "C", "C", "C", "C", "C", "C", "C", "C", "C", "C", "C", "C", "C", "C", "C", "C", "C", "C", "C", "C", "C", "C", "C", "C", "C", "C", "C", "C", "C", "C", "C", "C", "C", "C", "C", "C", "C", "C", "C", "C", "C", "C", "C", "C", "C", "C", "C", "C", "C", "C", "C", "C", "C", "C", "C", "C", "C", "C", "C", "C", "C", "C", "C", "C", "C", "C", "C", "C", "C", "C", "C", "C", "C", "C", "C", "C", "C", "C", "C", "C", "C", "C", "C", "C", "C", "C", "C", "C", "C", "C", "C", "C", "C", "C", "C", "C", "C", "C", "C", "C", "C", "C", "C", "C", "C", "C", "C", "C", "H", "H", "H", "H", "H", "H", "H", "H", "H", "H", "H", "H", "V", "V", "V", "V", "V", "V", "V", "V", "V", "V", "V", "V", "V", "V", "V", "V", "V", "V", "V", "V", "V", "V", "V", "V", "V", "V", "V", "V", "V", "V", "V", "V", "V", "V", "V", "V"], "cartesian_positions_angstrom": [[-1.293, 3.094, -15.389], [-6.049, 3.884, -15.387], [-4.092, 2.303, -15.387], [-3.251, 4.677, -15.386], [-2.133, 0.721, -15.387], [-6.888, 1.51, -15.385], [-0.455, 5.469, -15.386], [-2.414, 7.051, -15.385], [-5.21, 6.258, -15.385], [-3.53, 0.328, -13.313], [-4.648, 4.275, -13.312], [-0.73, 1.112, -13.307], [0.111, 3.491, -13.311], [-3.808, 6.655, -13.3], [-1.852, 5.066, -13.305], [0.948, 5.864, -13.3], [-5.487, 1.903, -13.296], [-2.686, 2.699, -13.302], [-3.786, 1.22, -10.332], [-0.001, 6.8, -10.326], [-2.522, 3.244, -10.328], [-1.261, 1.212, -10.327], [-0.003, 3.24, -10.334], [-6.292, 1.214, -10.336], [-5.039, 6.798, -10.334], [-3.778, 4.775, -10.335], [-2.519, 6.801, -10.333], [-5.04, 3.245, -10.339], [1.259, 4.775, -10.336], [-1.269, 4.772, -10.327], [-3.784, 1.807, -9.407], [-1.261, 1.804, -9.405], [-0.002, 6.206, -9.404], [-0.002, 2.65, -9.411], [-2.522, 2.651, -9.406], [-5.039, 6.213, -9.408], [-6.295, 1.803, -9.412], [-2.525, 6.214, -9.408], [-3.781, 5.36, -9.41], [1.258, 5.358, -9.407], [-1.267, 5.363, -9.403], [-5.043, 2.656, -9.415], [-5.039, 3.566, -8.179], [-2.523, 0.005, -8.18], [-1.263, 4.448, -8.176], [-0.005, 3.562, -8.179], [-1.264, 0.89, -8.178], [-3.778, 0.89, -8.179], [-2.521, 3.562, -8.176], [-3.78, 4.448, -8.18], [-6.3, 0.887, -8.181], [-5.037, 0.008, -8.181], [-7.559, 0.006, -8.178], [1.255, 4.45, -8.177], [-1.262, 5.342, -6.917], [-5.038, 2.671, -6.92], [-1.26, 1.779, -6.918], [-0.002, 6.233, -6.918], [-3.778, 5.34, -6.918], [-2.519, 6.235, -6.921], [-0.001, 2.672, -6.92], [-6.295, 1.779, -6.919], [-5.036, 6.234, -6.919], [-2.519, 2.672, -6.915], [-3.778, 1.78, -6.917], [1.258, 5.343, -6.918], [-2.519, 7.121, -5.663], [-6.296, 0.892, -5.662], [-1.258, 0.891, -5.661], [-2.521, 3.562, -5.659], [-5.039, 3.559, -5.662], [-1.26, 4.452, -5.663], [-0.001, 3.56, -5.663], [2.518, 7.12, -5.663], [1.256, 4.454, -5.664], [-3.78, 4.452, -5.662], [-3.778, 0.893, -5.661], [-2.519, -0.0, -5.662], [-2.518, 2.67, -4.406], [-1.258, 5.343, -4.408], [-6.296, 1.782, -4.405], [-5.036, 2.669, -4.406], [-2.52, 6.23, -4.408], [-3.776, 1.781, -4.403], [0.0, 6.231, -4.406], [-1.261, 1.781, -4.404], [-0.002, 2.67, -4.408], [-3.78, 5.342, -4.406], [1.26, 5.343, -4.408], [-5.036, 6.234, -4.406], [-2.518, 0.0, -3.147], [-1.259, 4.451, -3.147], [-2.518, 3.561, -3.147], [-3.777, 0.89, -3.147], [-7.553, 0.0, -3.147], [1.259, 4.451, -3.147], [0.0, 3.561, -3.147], [-1.259, 0.89, -3.147], [-5.036, 0.0, -3.147], [-3.777, 4.451, -3.147], [-5.036, 3.561, -3.147], [-6.294, 0.89, -3.147], [-1.259, 1.78, -1.888], [0.0, 6.231, -1.888], [-1.259, 5.341, -1.888], [-2.518, 2.67, -1.888], [-6.294, 1.78, -1.888], [-5.036, 6.231, -1.888], [1.259, 5.341, -1.888], [0.0, 2.67, -1.888], [-3.777, 1.78, -1.888], [-2.518, 6.231, -1.888], [-3.777, 5.341, -1.888], [-5.036, 2.67, -1.888], [0.0, 3.561, -0.629], [-1.259, 0.89, -0.629], [-2.518, 0.0, -0.629], [-1.259, 4.451, -0.629], [-5.036, 3.561, -0.629], [-6.294, 0.89, -0.629], [0.0, 0.0, -0.629], [1.259, 4.451, -0.629], [-2.518, 3.561, -0.629], [-3.777, 0.89, -0.629], [-5.036, 0.0, -0.629], [-3.777, 4.451, -0.629], [1.259, 5.341, 0.629], [0.0, 2.67, 0.629], [-1.259, 1.78, 0.629], [0.0, 6.231, 0.629], [-3.777, 5.341, 0.629], [-5.036, 2.67, 0.629], [-6.294, 1.78, 0.629], [-5.036, 6.231, 0.629], [-1.259, 5.341, 0.629], [-2.518, 2.67, 0.629], [-3.777, 1.78, 0.629], [-2.518, 6.231, 0.629], [-7.553, 0.0, 1.888], [1.259, 4.451, 1.888], [0.0, 3.561, 1.888], [-1.259, 0.89, 1.888], [-5.036, 0.0, 1.888], [-3.777, 4.451, 1.888], [-5.036, 3.561, 1.888], [-6.294, 0.89, 1.888], [-2.518, 0.0, 1.888], [-1.259, 4.451, 1.888], [-2.518, 3.561, 1.888], [-3.777, 0.89, 1.888], [-6.294, 1.78, 3.147], [-5.036, 6.231, 3.147], [1.259, 5.341, 3.147], [0.0, 2.67, 3.147], [-3.777, 1.78, 3.147], [-2.518, 6.231, 3.147], [-3.777, 5.341, 3.147], [-5.036, 2.67, 3.147], [-1.259, 1.78, 3.147], [0.0, 6.231, 3.147], [-1.259, 5.341, 3.147], [-2.518, 2.67, 3.147], [-0.0, -0.002, 4.405], [-5.035, 3.559, 4.412], [-2.521, -0.001, 4.407], [-3.779, 0.888, 4.407], [0.002, 3.562, 4.41], [-3.775, 4.449, 4.404], [-1.258, 4.451, 4.406], [-2.517, 3.56, 4.411], [1.261, 4.452, 4.405], [-5.034, -0.003, 4.407], [-1.26, 0.887, 4.409], [-6.294, 0.886, 4.407], [-3.771, 5.337, 5.662], [0.006, 6.232, 5.663], [-1.252, 5.336, 5.665], [-3.772, 1.774, 5.666], [1.265, 5.339, 5.66], [-5.03, 6.232, 5.662], [-2.513, 2.668, 5.666], [-2.511, 6.23, 5.661], [-6.288, 1.773, 5.665], [0.005, 2.667, 5.665], [-5.031, 2.668, 5.666], [-1.255, 1.774, 5.665], [0.014, -0.004, 6.918], [1.259, 4.449, 6.915], [-2.503, -0.001, 6.919], [-1.254, 4.45, 6.919], [-2.514, 3.56, 6.921], [-5.02, -0.007, 6.92], [-6.279, 0.883, 6.921], [0.002, 3.556, 6.923], [-1.244, 0.885, 6.917], [-3.762, 0.886, 6.919], [-5.033, 3.558, 6.922], [-3.774, 4.449, 6.917], [-6.285, 1.776, 8.18], [-5.026, 6.224, 8.178], [-1.247, 5.338, 8.18], [1.266, 5.338, 8.18], [0.008, 6.227, 8.176], [-2.508, 6.221, 8.182], [0.008, 2.664, 8.182], [-1.25, 1.776, 8.178], [-3.769, 1.774, 8.178], [-2.51, 2.667, 8.181], [-5.026, 2.666, 8.183], [-3.768, 5.337, 8.18], [-6.286, 0.857, 9.405], [0.016, 3.576, 9.412], [0.007, 0.011, 9.408], [1.273, 4.429, 9.41], [-1.242, 4.428, 9.408], [-3.77, 0.861, 9.405], [-5.027, 0.013, 9.409], [-2.509, 0.015, 9.404], [-5.021, 3.58, 9.411], [-1.249, 0.86, 9.404], [-2.502, 3.579, 9.411], [-3.761, 4.43, 9.412], [-6.292, 1.446, 10.329], [0.023, 2.989, 10.337], [-3.769, 1.447, 10.332], [-2.513, 6.546, 10.332], [-5.021, 2.986, 10.332], [-1.241, 5.016, 10.332], [-1.246, 1.452, 10.327], [-2.507, 2.985, 10.333], [-5.027, 6.537, 10.328], [1.272, 5.026, 10.329], [0.01, 6.541, 10.326], [-3.757, 5.019, 10.336], [-6.76, 0.553, 13.326], [-3.125, 3.715, 13.327], [-0.321, 4.51, 13.326], [0.512, 6.879, 13.329], [-5.923, 2.92, 13.332], [-3.961, 1.349, 13.339], [-1.165, 2.136, 13.344], [-2.283, 6.087, 13.343], [-5.082, 5.303, 13.341], [1.076, 4.909, 15.408], [-1.72, 4.118, 15.408], [-0.88, 6.492, 15.41], [-0.602, 0.163, 15.409], [-3.679, 5.702, 15.411], [0.24, 2.536, 15.409], [-4.517, 3.329, 15.411], [-5.358, 0.954, 15.411], [-2.56, 1.745, 15.412], [-1.158, 2.143, 17.622], [0.521, 6.89, 17.624], [-0.319, 4.517, 17.624], [-3.116, 3.726, 17.626], [-3.956, 1.352, 17.625], [-2.276, 6.099, 17.624], [-5.913, 2.934, 17.624], [-6.753, 0.561, 17.625], [-5.074, 5.308, 17.623], [-2.556, 1.749, 19.834], [-0.878, 6.497, 19.834], [-1.717, 4.123, 19.835], [-4.515, 3.332, 19.835], [-5.354, 0.958, 19.836], [-3.676, 5.705, 19.834], [0.241, 2.54, 19.833], [-0.598, 0.167, 19.834], [1.081, 4.914, 19.834]]}, "structure_relaxed_in_r2scan": {"lattice_angstrom": [[2.518, 7.121, 0.0], [-7.553, 0.0, 0.0], [-0.705, -3.323, 37.56]], "species": ["V", "V", "V", "V", "V", "V", "V", "V", "V", "V", "V", "V", "V", "V", "V", "V", "V", "V", "H", "H", "H", "H", "H", "H", "H", "H", "H", "H", "H", "H", "C", "C", "C", "C", "C", "C", "C", "C", "C", "C", "C", "C", "C", "C", "C", "C", "C", "C", "C", "C", "C", "C", "C", "C", "C", "C", "C", "C", "C", "C", "C", "C", "C", "C", "C", "C", "C", "C", "C", "C", "C", "C", "C", "C", "C", "C", "C", "C", "C", "C", "C", "C", "C", "C", "C", "C", "C", "C", "C", "C", "C", "C", "C", "C", "C", "C", "C", "C", "C", "C", "C", "C", "C", "C", "C", "C", "C", "C", "C", "C", "C", "C", "C", "C", "C", "C", "C", "C", "C", "C", "C", "C", "C", "C", "C", "C", "C", "C", "C", "C", "C", "C", "C", "C", "C", "C", "C", "C", "C", "C", "C", "C", "C", "C", "C", "C", "C", "C", "C", "C", "C", "C", "C", "C", "C", "C", "C", "C", "C", "C", "C", "C", "C", "C", "C", "C", "C", "C", "C", "C", "C", "C", "C", "C", "C", "C", "C", "C", "C", "C", "C", "C", "C", "C", "C", "C", "C", "C", "C", "C", "C", "C", "C", "C", "C", "C", "C", "C", "C", "C", "C", "C", "C", "C", "C", "C", "C", "C", "C", "C", "C", "C", "C", "C", "C", "C", "C", "C", "C", "C", "C", "C", "H", "H", "H", "H", "H", "H", "H", "H", "H", "H", "H", "H", "V", "V", "V", "V", "V", "V", "V", "V", "V", "V", "V", "V", "V", "V", "V", "V", "V", "V", "V", "V", "V", "V", "V", "V", "V", "V", "V", "V", "V", "V", "V", "V", "V", "V", "V", "V"], "cartesian_positions_angstrom": [[-1.295, 3.093, -15.521], [-6.051, 3.884, -15.52], [-4.093, 2.301, -15.521], [-3.254, 4.674, -15.519], [-2.135, 0.718, -15.519], [-6.89, 1.509, -15.52], [-0.456, 5.466, -15.52], [-2.414, 7.048, -15.519], [-5.212, 6.257, -15.52], [-3.533, 0.324, -13.429], [-4.652, 4.276, -13.429], [-0.737, 1.109, -13.429], [0.102, 3.492, -13.431], [-3.814, 6.658, -13.433], [-1.853, 5.064, -13.429], [0.942, 5.862, -13.43], [-5.491, 1.903, -13.431], [-2.694, 2.7, -13.433], [-3.778, 1.208, -10.329], [-0.002, 6.799, -10.324], [-2.518, 3.242, -10.33], [-1.254, 1.207, -10.333], [0.003, 3.235, -10.333], [-6.293, 1.211, -10.336], [-5.03, 6.805, -10.332], [-3.778, 4.774, -10.332], [-2.518, 6.803, -10.331], [-5.035, 3.239, -10.332], [1.264, 4.778, -10.331], [-1.262, 4.772, -10.33], [-3.777, 1.8, -9.408], [-1.259, 1.798, -9.411], [-0.001, 6.208, -9.403], [0.001, 2.647, -9.41], [-2.518, 2.651, -9.408], [-5.033, 6.215, -9.411], [-6.291, 1.799, -9.414], [-2.519, 6.216, -9.408], [-3.776, 5.362, -9.409], [1.262, 5.361, -9.405], [-1.262, 5.36, -9.407], [-5.034, 2.654, -9.407], [-5.034, 3.565, -8.179], [-2.516, 0.005, -8.18], [-1.256, 4.447, -8.18], [0.002, 3.56, -8.183], [-1.257, 0.89, -8.18], [-3.778, 0.887, -8.181], [-2.516, 3.564, -8.18], [-3.775, 4.45, -8.181], [-6.294, 0.891, -8.183], [-5.036, 0.004, -8.178], [-7.551, 0.004, -8.183], [1.258, 4.447, -8.178], [-1.258, 5.342, -6.92], [-5.037, 2.671, -6.919], [-1.258, 1.783, -6.918], [-0.0, 6.233, -6.919], [-3.779, 5.342, -6.919], [-2.519, 6.23, -6.919], [0.002, 2.672, -6.919], [-6.293, 1.778, -6.919], [-5.038, 6.235, -6.921], [-2.518, 2.672, -6.918], [-3.776, 1.781, -6.92], [1.259, 5.342, -6.918], [-2.518, 7.123, -5.663], [-6.294, 0.893, -5.658], [-1.257, 0.893, -5.661], [-2.519, 3.562, -5.66], [-5.035, 3.563, -5.664], [-1.26, 4.451, -5.663], [0.001, 3.564, -5.663], [2.52, 7.123, -5.663], [1.258, 4.453, -5.66], [-3.777, 4.453, -5.661], [-3.777, 0.891, -5.663], [-2.516, 0.003, -5.662], [-2.519, 2.669, -4.404], [-1.258, 5.34, -4.404], [-6.294, 1.783, -4.401], [-5.036, 2.673, -4.406], [-2.518, 6.232, -4.405], [-3.778, 1.78, -4.404], [-0.002, 6.233, -4.404], [-1.258, 1.782, -4.402], [-0.001, 2.673, -4.406], [-3.776, 5.342, -4.402], [1.259, 5.344, -4.403], [-5.035, 6.233, -4.405], [-2.518, 0.0, -3.147], [-1.259, 4.451, -3.147], [-2.518, 3.561, -3.147], [-3.777, 0.89, -3.147], [-7.553, 0.0, -3.147], [1.259, 4.451, -3.147], [0.0, 3.561, -3.147], [-1.259, 0.89, -3.147], [-5.036, 0.0, -3.147], [-3.777, 4.451, -3.147], [-5.036, 3.561, -3.147], [-6.294, 0.89, -3.147], [-1.259, 1.78, -1.888], [0.0, 6.231, -1.888], [-1.259, 5.341, -1.888], [-2.518, 2.67, -1.888], [-6.294, 1.78, -1.888], [-5.036, 6.231, -1.888], [1.259, 5.341, -1.888], [0.0, 2.67, -1.888], [-3.777, 1.78, -1.888], [-2.518, 6.231, -1.888], [-3.777, 5.341, -1.888], [-5.036, 2.67, -1.888], [0.0, 3.561, -0.629], [-1.259, 0.89, -0.629], [-2.518, 0.0, -0.629], [-1.259, 4.451, -0.629], [-5.036, 3.561, -0.629], [-6.294, 0.89, -0.629], [0.0, 0.0, -0.629], [1.259, 4.451, -0.629], [-2.518, 3.561, -0.629], [-3.777, 0.89, -0.629], [-5.036, 0.0, -0.629], [-3.777, 4.451, -0.629], [1.259, 5.341, 0.629], [0.0, 2.67, 0.629], [-1.259, 1.78, 0.629], [0.0, 6.231, 0.629], [-3.777, 5.341, 0.629], [-5.036, 2.67, 0.629], [-6.294, 1.78, 0.629], [-5.036, 6.231, 0.629], [-1.259, 5.341, 0.629], [-2.518, 2.67, 0.629], [-3.777, 1.78, 0.629], [-2.518, 6.231, 0.629], [-7.553, 0.0, 1.888], [1.259, 4.451, 1.888], [0.0, 3.561, 1.888], [-1.259, 0.89, 1.888], [-5.036, 0.0, 1.888], [-3.777, 4.451, 1.888], [-5.036, 3.561, 1.888], [-6.294, 0.89, 1.888], [-2.518, 0.0, 1.888], [-1.259, 4.451, 1.888], [-2.518, 3.561, 1.888], [-3.777, 0.89, 1.888], [-6.294, 1.78, 3.147], [-5.036, 6.231, 3.147], [1.259, 5.341, 3.147], [0.0, 2.67, 3.147], [-3.777, 1.78, 3.147], [-2.518, 6.231, 3.147], [-3.777, 5.341, 3.147], [-5.036, 2.67, 3.147], [-1.259, 1.78, 3.147], [0.0, 6.231, 3.147], [-1.259, 5.341, 3.147], [-2.518, 2.67, 3.147], [0.002, -0.001, 4.404], [-5.034, 3.561, 4.406], [-2.514, -0.0, 4.404], [-3.773, 0.89, 4.404], [0.0, 3.562, 4.404], [-3.776, 4.452, 4.404], [-1.26, 4.454, 4.405], [-2.517, 3.561, 4.404], [1.259, 4.452, 4.403], [-5.032, -0.0, 4.404], [-1.257, 0.891, 4.405], [-6.293, 0.889, 4.404], [-3.776, 5.342, 5.662], [0.001, 6.232, 5.662], [-1.258, 5.344, 5.663], [-3.776, 1.779, 5.663], [1.26, 5.342, 5.661], [-5.036, 6.233, 5.663], [-2.519, 2.67, 5.661], [-2.519, 6.233, 5.664], [-6.294, 1.78, 5.66], [-0.0, 2.67, 5.661], [-5.035, 2.67, 5.662], [-1.258, 1.781, 5.663], [-0.001, 0.001, 6.92], [1.263, 4.451, 6.918], [-2.519, 0.001, 6.918], [-1.256, 4.451, 6.92], [-2.514, 3.56, 6.919], [-5.039, 0.002, 6.921], [-6.297, 0.892, 6.919], [0.004, 3.56, 6.918], [-1.26, 0.891, 6.921], [-3.78, 0.89, 6.921], [-5.031, 3.558, 6.92], [-3.774, 4.451, 6.919], [-6.294, 1.786, 8.179], [-5.034, 6.228, 8.18], [-1.257, 5.344, 8.183], [1.262, 5.342, 8.183], [0.002, 6.228, 8.179], [-2.517, 6.229, 8.18], [-0.0, 2.672, 8.182], [-1.257, 1.785, 8.181], [-3.778, 1.787, 8.179], [-2.517, 2.67, 8.183], [-5.037, 2.672, 8.185], [-3.775, 5.342, 8.183], [-6.292, 0.874, 9.406], [-0.004, 3.577, 9.415], [0.003, 0.021, 9.406], [1.256, 4.428, 9.409], [-1.26, 4.432, 9.411], [-3.773, 0.873, 9.406], [-5.033, 0.022, 9.407], [-2.515, 0.02, 9.407], [-5.038, 3.578, 9.416], [-1.257, 0.873, 9.407], [-2.517, 3.579, 9.413], [-3.778, 4.428, 9.41], [-6.29, 1.461, 10.33], [-0.005, 2.99, 10.338], [-3.775, 1.463, 10.329], [-2.516, 6.554, 10.329], [-5.039, 2.991, 10.34], [-1.261, 5.022, 10.334], [-1.257, 1.46, 10.331], [-2.517, 2.988, 10.335], [-5.034, 6.552, 10.328], [1.255, 5.02, 10.329], [0.002, 6.547, 10.327], [-3.779, 5.016, 10.332], [-6.757, 0.561, 13.427], [-3.118, 3.724, 13.428], [-0.325, 4.52, 13.425], [0.517, 6.887, 13.426], [-5.915, 2.929, 13.423], [-3.96, 1.356, 13.42], [-1.162, 2.144, 13.416], [-2.28, 6.098, 13.418], [-5.078, 5.312, 13.418], [1.077, 4.913, 15.509], [-1.721, 4.121, 15.511], [-0.883, 6.494, 15.51], [-0.602, 0.165, 15.511], [-3.679, 5.704, 15.509], [0.237, 2.538, 15.51], [-4.519, 3.33, 15.511], [-5.357, 0.957, 15.511], [-2.56, 1.748, 15.51], [-1.162, 2.143, 17.676], [0.517, 6.891, 17.677], [-0.322, 4.517, 17.677], [-3.12, 3.726, 17.678], [-3.959, 1.352, 17.677], [-2.28, 6.099, 17.676], [-5.918, 2.934, 17.677], [-6.756, 0.561, 17.678], [-5.078, 5.308, 17.676], [-2.56, 1.748, 19.87], [-0.882, 6.494, 19.87], [-1.721, 4.121, 19.871], [-4.518, 3.33, 19.87], [-5.357, 0.956, 19.871], [-3.679, 5.704, 19.869], [0.237, 2.539, 19.869], [-0.602, 0.165, 19.87], [1.077, 4.913, 19.87]]}}], "notes_on_the_results": {"notes": ["at hole barriers under 0.59 eV the Fermi level is inside r²SCAN's own valence band, whose holes may hold the barrier up"]}, "run_times": ["structure search with the learned potential PET-MAD, 3 runs (130 to 270 atoms): 852 to 1,546 s each on 16 vCPUs (Intel Xeon).", "r²SCAN relaxation in our DFT code, 3 runs (130 to 270 atoms): 117 to 320 s each on 16 vCPUs (Intel Xeon).", "r²SCAN single point in our DFT code, 3 runs (130 to 270 atoms): 251 to 1,138 s each on 16 vCPUs (Intel Xeon)."]}